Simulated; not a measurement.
{"formula": "BaCuO2", "space_group": "Cmcm", "property": "surface energy and band edges", "of": {"face": "(0 0 1)", "termination": "BaCuO2, with BaCuO2 at 2.01 Å beneath it as cut", "pattern": "2 of 2 that end so"}, "method": {"name": "r²SCAN on a slab, with HSE06 for the band edges that are marked so", "program": "dft", "known_error": "Magnets with a gap are untested, and on ten faces of other crystals ionisation energies were on average 0.8 eV too low in r²SCAN and 0.4 eV off in HSE06, and up to 1.7 and 1.1 too low."}, "notes": ["Those differ slightly, which adds to the error of any difference between the runs, and can by itself fail a check.", "The slab was started in the crystal's magnetic order, and no other was tried at the face.", "The band edges are the crystal's own, and leave out the face's states in the gap.", "The moments are sizes, for each element's outermost atoms, however deep those lie. Each is within a sphere whose radius is about 0.4 of its atom's shortest bond, so a change in that bond at the face changes the value by that alone.", "The cut breaks 12.2 Ba–O (2.83 Å) and 6.1 Cu–O (2.02 Å) bonds per nm², for the two new faces together.", "The slab's atoms weren't shaken in DFT, so any distortion that orders the orbitals at the face may have been missed. In our tests with a U on six faces whose ions have a choice of orbitals, shaking lowered two surface energies, by 12 and 23%.", "The slab is bare and stoichiometric. A learned potential (PET-OMat) chose its cut and starting positions, from which r²SCAN relaxed it, with its middle held. A reconstruction may have been missed.", "The remaining notes are on the crystal's structure and ground state.", "r²SCAN can choose the wrong magnetic order, or give one to a crystal that really has none."], "caution": "Some of these results are doubtful; see the notes after them.", "structure": {"cell": {"a": 3.963, "b": 16.542, "c": 4.019}, "sites": [["Ba", "4c", 0, 0.1644, 0.25], ["Cu", "4c", 0, 0.4391, 0.25], ["O", "4c", 0, 0.3249, 0.25], ["O", "4c", 0, 0.5525, 0.25]], "relaxed_in": "r²SCAN", "starting_structure": "a calculated one from the Materials Project", "slab": {"atoms": 48, "thickness_A": 24.1, "surface_cell": {"a": 3.96, "b": 8.51, "gamma": 103.5}}}, "values": {"surface_energy_J_per_m2": 0.75, "ionisation_energy_eV": 3.59, "electron_affinity_eV": 2.6, "ionisation_energy_hse06_eV": 4.12, "electron_affinity_hse06_eV": 1.07, "gap_at_face_eV": 0.74, "empty_surface_states_below_conduction_bottom_eV": 0.25, "tensile_surface_stress_averaged_over_directions_N_per_m": 1.4, "outer_atoms_move_out_from_slab_middle_A": {"Cu": -0.12, "O": -0.09, "Ba": 0.0}, "moment_within_spheres_of_topmost_atoms_μB": {"Cu": 0.37}, "their_moment_within_spheres_in_the_crystal_μB": {"Cu": 0.47}}, "ground_state": {"method": "r²SCAN", "program": "dft", "energy_above_hull_meV_per_atom": 0, "magnetic_order": "antiferromagnetic"}, "notes_on_the_results": {"notes": ["HSE06 changes the step in potential across the face by 0.5 eV, far more than usual, so its band edges are less sure.", "Another cut of this face gives 0.76 J/m².", "The remaining notes are on the crystal's structure and ground state.", "Without a U, the gap in r²SCAN of a compound with moments on an open d shell can be several times too narrow."]}, "run_times": {"this_property": ["The learned potential PET-OMat, first guess at the structure, which DFT may not use (16 atoms): 7 s on 4 vCPUs (Intel Xeon).", "The learned potential PET-OMat, screening and relaxations of candidate slabs, 4 runs: from 39 s (at most 96 atoms, 1 face) to 3.3 min (at most 96 atoms, 13 faces) on 16 vCPUs (AMD EPYC), summing to 5.8 min.", "r²SCAN relaxation in a fixed cell, 2 runs (spin-polarised, cell with vacuum): 4 s (32 atoms, 18 k-points, 4 steps) and 9 s (64 atoms, 6 k-points, 11 steps) on one H100 GPU.", "r²SCAN relaxation in a fixed cell, 6 runs (spin-polarised, cell with vacuum): from 28 s (48 atoms, 18 k-points, 2 steps) to 2.2 min (96 atoms, 6 k-points, 6 steps) on 16 vCPUs (AMD EPYC), summing to 8.7 min.", "r²SCAN single point, 2 runs (spin-polarised, cell with vacuum): 4 s (32 atoms, 32 k-points) and 5 s (64 atoms, 12 k-points) on one H100 GPU.", "r²SCAN single point, 3 runs (16 atoms, spin-polarised): from 40 s (156 k-points) to 91 s (160 k-points) on 4 vCPUs, summing to 3.1 min.", "r²SCAN single point, 9 runs (spin-polarised, cell with vacuum): from 14 s (32 atoms, 10 k-points) to 2.0 min (48 atoms, 32 k-points) on 16 vCPUs (AMD EPYC), summing to 7.9 min.", "r²SCAN single point (96 atoms, 12 k-points, spin-polarised, cell with vacuum): 25 min on 16 vCPUs (AMD EPYC).", "r²SCAN single point with band energies, 5 runs (spin-polarised): from 10 s (16 atoms, 80 k-points, bands at 1 k-point) to 4.7 min (96 atoms, 12 k-points, bands at 17 k-points, cell with vacuum) on 16 vCPUs (AMD EPYC), summing to 12 min.", "r²SCAN single point with band energies (16 atoms, 36 k-points, bands at 1 k-point, spin-polarised): 18 s on 4 vCPUs (Intel Xeon).", "HSE06 single point with band energies (16 atoms, 36 k-points, bands at 4 k-points, spin-polarised): 38 s on 16 vCPUs (AMD EPYC).", "HSE06 single point (64 atoms, 4 k-points, spin-polarised, cell with vacuum): 90 min on 32 vCPUs (AMD EPYC).", "HSE06 single point, 3 runs (32 atoms, 10 k-points, spin-polarised, cell with vacuum): 35 to 48 min each on 16 vCPUs (AMD EPYC), summing to 2.2 h.", "HSE06 single point, with its SCF unconverged (32 atoms, 10 k-points, spin-polarised, cell with vacuum): 3.9 min on 16 vCPUs (AMD EPYC).", "Together these used 100 vCPU-hours and 23 s of an H100.", "These runs were for 4 cuts of its faces together."]}}